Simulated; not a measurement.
{"formula": "Ti2V3Mn", "space_group": "R-3m", "property": "electric field gradients and quadrupole couplings", "method": {"name": "r²SCAN", "program": "dft", "known_error": "In our tests on 74 crystals, 83 quadrupole couplings of various elements lay typically 10% from the measured ones, and within 25% four times in five, though small ones can be far off."}, "notes": ["The gradients are for atoms at rest. Vzz is the tensor's principal value of largest size. A coupling is the size of eQVzz/h, for the isotope's tabulated quadrupole moment Q (Stone, IAEA, INDC(NDS)-0833, 2021)."], "caution": "Some of these results are doubtful; see the notes after them.", "values": {"sites": {"Ti": {"Vzz_1e21_V_per_m2": 0.15, "asymmetry": 0.0, "isotope": "49Ti", "quadrupole_coupling_size_MHz": 0.916, "highest_NQR_line_MHz": 0.196}, "V": {"Vzz_1e21_V_per_m2": 1.87, "asymmetry": 0.11, "Vzz_axis": "at 49° to its shortest bond (to Mn)", "isotope": "51V", "quadrupole_coupling_size_MHz": 2.35, "highest_NQR_line_MHz": 0.503}, "Mn": {"Vzz_1e21_V_per_m2": 3.84, "asymmetry": 0.0, "isotope": "55Mn", "quadrupole_coupling_size_MHz": 30.6, "highest_NQR_line_MHz": 9.19}}}, "structure": {"cell": {"a": 5.1, "c": 11.306}, "sites": [["Ti", "6c", 0, 0, 0.3741], ["V", "9d", 0.5, 0, 0.5], ["Mn", "3a", 0, 0, 0]], "relaxed_in": "r²SCAN", "starting_structure": "a guess, made by putting other elements into another crystal's structure, and relaxing or resizing it with learned potentials"}, "ground_state": {"method": "r²SCAN", "program": "dft", "energy_above_hull_meV_per_atom": 40, "magnetic_order": "none"}, "notes_on_the_results": {"notes": ["Among the atoms of V, Vzz lies along 3 different directions.", "By Löwdin's projections, V's d orbitals hold 4.06 electrons, and dxy + dx²−y² − (dxz + dyz)/2 − dz² is +0.08, with z along the axis of Vzz. These counts move charge from anions to cations, so they compare only between sites with like neighbours, and to about 0.03 electron. A positive imbalance makes Vzz more positive, but uneven p orbitals, which aren't counted, often outweigh it.", "At Ti and Mn, a coarser mesh of k-points may change the gradient by up to a quarter, or by 0.04 × 10²¹ V/m² where it is small."]}, "run_times": {"this_property": ["r²SCAN single point with electric field gradients (6 atoms, 17×17×17 k-mesh): 14 s on 16 vCPUs (AMD EPYC).", "r²SCAN single point with electric field gradients (6 atoms, 13×13×13 k-mesh): 19 s on 4 vCPUs (AMD EPYC).", "r²SCAN single point (6 atoms, 11×11×11 k-mesh): 18 s on 4 vCPUs (AMD EPYC).", "Together these used 6.2 vCPU-minutes."]}}